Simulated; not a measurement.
{"formula": "YIn7", "space_group": "Fm-3m", "property": "Bader charges", "method": {"name": "r²SCAN, with Bader's analysis of the density", "program": "our DFT code", "known_error": "In our tests on over 100 crystals, our DFT code's and VASP's mean charges of an element differed by 0.01 e in the median, and by about 0.3 e at most, in perchlorates, where our DFT code's match a calculation with all the electrons."}, "notes": ["Sites are numbered by element in the order of the structure's list, and are given only where an element's atoms differ by 0.05 e or more.", "A Bader charge is not an oxidation state: in a salt it's usually smaller, and in an alloy it also counts how the atoms share the space.", "Our own script averages the atoms' charges, and gives any maximum of the density on a bond between two like atoms of a non-metal or metalloid to those atoms.", "Electrons between the atoms, as in an electride, count as an atom's unless the density has a maximum there."], "values": {"mean_charges_e": {"Y": 1.48, "In": -0.21}, "charges_of_unlike_sites_e": {"In1": 0.03, "In2": -0.25}, "mean_basin_volumes_Å3": {"Y": 18.0, "In": 26.8}}, "structure": {"cell": {"a": 9.37}, "sites": [["Y", "4a", 0, 0, 0], ["In", "4b", 0.5, 0.5, 0.5], ["In", "24d", 0, 0.25, 0.25]], "relaxed_in": "r²SCAN", "starting_structure": "a calculated one from the Alexandria database"}, "ground_state": {"method": "r²SCAN", "program": "our DFT code", "energy_above_hull_meV_per_atom": 52, "magnetic_order": "none"}, "run_times": {"this_property": ["Our DFT code, r²SCAN single point with Bader charges (8 atoms, 432 k-points): 7 s on 4 vCPUs (AMD EPYC)."]}}